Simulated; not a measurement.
{"subject": "A step of wet etching: the Si–N bond of SiF₃–N(SiH₃)₂, attacked in water by water, helped by HF, with 3 further water molecules", "context": "The cluster is a free molecule that stands for one site of silicon nitride, with no lattice to hold it. The etchant is met in dilute HF. Clusters and etchants are crossed systematically, so this needn't be a workable etch, and one step's rate isn't a film's etch rate.", "cluster_smiles": "F[Si:1](F)(F)[N:2]([SiH3])[SiH3]", "etchant_smiles": "[OH2:3].F", "numbered_atoms": "1 is the centre, 2 leaves it, and 3 or an atom like it attacks. Protons on N, O, S and halogens are free to move, so the names are of the starting forms.", "total_charge": 0, "method": {"search": "A learned potential (OrbMol-v2), with a correction for the solvent that we fitted to DFT, searched at random for the complexes, intermediates and saddles, with protons passing directly or by way of the other molecules. It kept only paths on which the named etchant breaks the named bond, though a water may bind the centre too, and which leave the cluster's other bonds whole. So an attack by another of the molecules, on another bond or on a capping group may be faster. Most of that search ran on a quicker network that we taught to copy the potential, which then refined the lowest. All structures are closed shells, so no path by way of radicals, or of the solid's own electrons and holes, was searched.", "structures_and_vibrations": "B3LYP-D4 in PySCF, in a C-PCM continuum of water with SMD's radii (but at least 2 Å for metals), then converged the lowest candidates, followed each saddle downhill to both its ends by relaxations in short steps, and gave the vibrations, by differences of its forces. Its basis is def2-SVP on H to F, and def2-TZVP on heavier atoms without the main groups' f functions, with diffuse functions on N, chalcogens and halogens. Every structure, vibration and energy here is from DFT or beyond. ", "energies": "Final energies are single points by PySCF, in the def2-TZVPD basis with density fitting, in SMD's continuum of water at 25 °C, with SMD18's radii for Br and I and at least 2 Å for each metal. Elements past Kr have def2's scalar-relativistic core potentials, and there is no other relativity, no spin–orbit coupling and no counterpoise correction. The second continuum is C-PCM, with 1.2 times the van der Waals radii (1.32 Å for H, and at least 2.4 Å for metals) and no surface tensions. The values in a vacuum are on the same structures. There most ions with two or more negative charges don't bind their last electrons, which only the basis holds in. CCSD(T) is a composite estimate of its basis limit in a vacuum, with ωB97M-V's solvation energy added: Hartree–Fock in quadruple zeta, MP2's correlation extrapolated from triple and quadruple zeta (both by PySCF), and Psi4's DLPNO-CCSD(T) less its local MP2 in triple zeta, with its normal cut-offs, but for a tight one on pairs and looser ones on triples. The bases are jun-cc-pV(n+d)Z for H, B to F and Al to Cl, cc-pwCVnZ for the d block, and aug-cc-pwCVnZ less its highest diffuse shell for the heavier p block, with core potentials from Cu on. The d block's outer cores and the heavier p block's d shells are correlated, and other cores are frozen. On 14 small reactions of ours, the local approximation was 0.014 eV (0.6% of their mean size) from canonical CCSD(T) on average, and at most 0.04 eV (3%), and bound every complex a little too weakly.", "charges_and_bond_orders": "Charges, Wiberg's bond orders (both in intrinsic atomic orbitals) and frontier levels are ωB97M-V's in SMD. Atoms are numbered by their lines in that point's own structure, and angles are in degrees.", "free_energies": "A free energy adds to each method's energy the zero-point and thermal terms of a rigid rotor and harmonic oscillator, with Grimme's free-rotor entropy for soft modes, at 1 mol/L. Each state is the lowest arrangement that was found for it, with no symmetry number or entropy of conformers, so values are for one bond. Changes of conformer and of hydrogen bonds, the moves of protons away from an intermediate's centre or within the reactants' and products' complexes, and a metal's uptake of water are all taken to be fast.", "barriers_and_rates": "The barrier is the largest rise in free energy along the path, from the separate reactants, their complex, or any intermediate that is reached before that rise's top. B3LYP-D4, with estimated thermal terms, judges which minima off the path are so reached. But where such a minimum seemed deep enough to raise the barrier, and its way in lay within about 30 kJ/mol of that top, ωB97M-V at 25 °C settles it for all methods. Every method's barrier is along the path that is lowest by ωB97M-V, which needn't be its own lowest. Rates are Eyring's, with no tunnelling or recrossing. The continuum is that of pure water at 25 °C at every temperature, which is a rough stand-in for a hot or concentrated bath, and its own entropy is counted in the energy. Bringing molecules together costs a gas's entropy here, so a barrier from the separate reactants probably grows too fast with temperature, by roughly 15 kJ/mol in 100 K, and these rates give no reliable activation energy."}, "known_errors": "These calculations missed their check against measurements, in every method. On 31 measured rates of molecules in water, ωB97M-V's barriers are 13 kJ/mol (17%) off on average, which is over a hundredfold in rate. It orders 49 of 53 clearly different pairs of molecules' rates rightly, but its differences are about as far off as the measured ones are large. Against 19 etch rates of Si, Ge and their compounds, each taken as one site's barrier, it's 27 kJ/mol (30%) off, and orders only 16 of 21 clear pairs rightly, so it doesn't predict selectivities. Its 22 activation energies are 30 kJ/mol (51%) too low on average. No molecule tested an oxidation, fluoride's attack on Si, or any bond of Si or Ge but Si–O, and nothing tested HfO₂, ZrO₂, a low-k film or any III–V compound but AlN. For Si–N bonds, ωB97M-V's barriers are 38 kJ/mol (40%) too low on average against six etch rates of silicon nitride, and they wrongly make it faster than silica in dilute HF. Water's own path also runs in such a bath, so a barrier above water's doesn't mean that this etchant slows the step. In our own tests, three new searches in place of the one, with an earlier and less thorough way of following them up, moved 102 barriers by 4 kJ/mol (6%) on average, 13 of them by over 10, and by at most 26. Converging and vibrating the structures again in a triple-zeta basis on every atom moved 21 smaller cases' barriers by 1.2 kJ/mol (1.4%) on average, and by at most 4. The forces leave out the grid's response. Adding it, on a finer grid, moved 34 structures' free energies by 0.3 kJ/mol on average (0.4% of a typical barrier), and by at most 3.", "separate_reactants": {"about": "The zero of every level is the cluster alone at 1 mol/L, and the etchant together with its waters at 1 mol/L, each in the continuum.", "cluster": {"centre": "Si2", "centre's_charge": 2.08, "centre's_neighbours": [{"atoms": "Si2–N5", "group": "N(Si)(Si), which leaves", "length_ang": 1.675, "bond_order": 0.83, "charge": -1.36, "hydrogen_bonds_accepted": 0}, {"atoms": "Si2–F1", "group": "F", "length_ang": 1.591, "bond_order": 0.66, "charge": -0.56, "hydrogen_bonds_accepted": 0, "angle_from_the_leaving_atom": 114}, {"atoms": "Si2–F3", "group": "F", "length_ang": 1.592, "bond_order": 0.65, "charge": -0.56, "hydrogen_bonds_accepted": 0, "angle_from_the_leaving_atom": 110}, {"atoms": "Si2–F4", "group": "F", "length_ang": 1.592, "bond_order": 0.66, "charge": -0.56, "hydrogen_bonds_accepted": 0, "angle_from_the_leaving_atom": 114}], "highest_filled_eV": -10.519, "lowest_empty_eV": 0.73}, "etchant_with_its_waters": {"molecules": "HF + 4 H₂O", "highest_filled_eV": -11.544, "imaginary_modes_counted_as_real_per_cm": ["13i"]}}, "mechanism": "associative: the centre takes a new group, and the bond breaks afterwards", "lowest_path_found": [{"point": "the reactants' complex", "molecules": "Si₃H₆NF₃ + HF + 4 H₂O", "free_energy_at_25_C_kJ_per_mol": {"ωB97M-V": 29.6, "PBE0-D3(BJ)": 34.2, "r²SCAN-D4": 29.4, "LC-ωPBE-D3(BJ)": 34.1, "ωB97M-V in C-PCM": 38.6}, "energy_without_thermal_terms_by_ωB97M-V_kJ_per_mol": -31.8, "centre": "Si2", "centre's_charge": 2.05, "centre's_neighbours": [{"atoms": "Si2–N5", "group": "N(Si)(Si), which leaves", "length_ang": 1.677, "bond_order": 0.83, "charge": -1.35, "hydrogen_bonds_accepted": 0}, {"atoms": "Si2–F1", "group": "F", "length_ang": 1.602, "bond_order": 0.64, "charge": -0.57, "hydrogen_bonds_accepted": 0, "angle_from_the_leaving_atom": 109}, {"atoms": "Si2–F3", "group": "F", "length_ang": 1.596, "bond_order": 0.64, "charge": -0.56, "hydrogen_bonds_accepted": 1, "angle_from_the_leaving_atom": 117}, {"atoms": "Si2–F4", "group": "F", "length_ang": 1.587, "bond_order": 0.66, "charge": -0.56, "hydrogen_bonds_accepted": 0, "angle_from_the_leaving_atom": 115}]}, {"point": "saddle 1", "what": "Between the two ends of its descents, Si2–F9 forms and H19 moves from F9 to O8.", "unstable_mode_per_cm": "113i", "that_mode_mostly_changes": ["Si2–F9", "O8–H19", "F9–H19"], "free_energy_at_25_C_kJ_per_mol": {"ωB97M-V": 31.6, "PBE0-D3(BJ)": 38.7, "r²SCAN-D4": 28.4, "LC-ωPBE-D3(BJ)": 37.1, "ωB97M-V in C-PCM": 40.0}, "energy_without_thermal_terms_by_ωB97M-V_kJ_per_mol": -28.8, "centre": "Si2", "centre's_charge": 2.04, "centre's_neighbours": [{"atoms": "Si2–N5", "group": "N(Si)(Si), which leaves", "length_ang": 1.683, "bond_order": 0.82, "charge": -1.35, "hydrogen_bonds_accepted": 0}, {"atoms": "Si2–F1", "group": "F", "length_ang": 1.615, "bond_order": 0.61, "charge": -0.58, "hydrogen_bonds_accepted": 0, "angle_from_the_leaving_atom": 106}, {"atoms": "Si2–F3", "group": "F", "length_ang": 1.597, "bond_order": 0.64, "charge": -0.56, "hydrogen_bonds_accepted": 0, "angle_from_the_leaving_atom": 119}, {"atoms": "Si2–F4", "group": "F", "length_ang": 1.591, "bond_order": 0.66, "charge": -0.56, "hydrogen_bonds_accepted": 0, "angle_from_the_leaving_atom": 117}, {"atoms": "Si2–F9", "group": "FH", "length_ang": 2.527, "bond_order": 0.11, "charge": -0.59, "hydrogen_bonds_accepted": 0, "angle_from_the_leaving_atom": 81}], "other_changing_bonds": [{"atoms": "O8–H19", "length_ang": 1.225, "bond_order": 0.41}, {"atoms": "F9–H19", "length_ang": 1.125, "bond_order": 0.42}], "other_imaginary_modes_counted_as_real_per_cm": ["23i"]}, {"point": "intermediate 1", "what": "an adduct", "molecules": "Si₃H₆NF₄⁻ + H₃O⁺ + 3 H₂O", "free_energy_at_25_C_kJ_per_mol": {"ωB97M-V": -8.9, "PBE0-D3(BJ)": -3.4, "r²SCAN-D4": -12.0, "LC-ωPBE-D3(BJ)": -4.0, "ωB97M-V in C-PCM": 6.7}, "energy_without_thermal_terms_by_ωB97M-V_kJ_per_mol": -78.3, "centre": "Si2", "centre's_charge": 1.99, "centre's_neighbours": [{"atoms": "Si2–N5", "group": "N(Si)(Si), which leaves", "length_ang": 1.73, "bond_order": 0.76, "charge": -1.33, "hydrogen_bonds_accepted": 0}, {"atoms": "Si2–F1", "group": "F", "length_ang": 1.65, "bond_order": 0.58, "charge": -0.58, "hydrogen_bonds_accepted": 1, "angle_from_the_leaving_atom": 123}, {"atoms": "Si2–F3", "group": "F", "length_ang": 1.69, "bond_order": 0.51, "charge": -0.62, "hydrogen_bonds_accepted": 0, "angle_from_the_leaving_atom": 93}, {"atoms": "Si2–F4", "group": "F", "length_ang": 1.649, "bond_order": 0.58, "charge": -0.58, "hydrogen_bonds_accepted": 1, "angle_from_the_leaving_atom": 122}, {"atoms": "Si2–F9", "group": "F", "length_ang": 1.72, "bond_order": 0.48, "charge": -0.59, "hydrogen_bonds_accepted": 1, "angle_from_the_leaving_atom": 92}]}, {"point": "saddle 2", "what": "Between the two ends of its descents, H25 moves from O11 to N5.", "unstable_mode_per_cm": "824i", "that_mode_mostly_changes": ["O11–H25", "N5–H25"], "free_energy_at_25_C_kJ_per_mol": {"ωB97M-V": 21.4, "PBE0-D3(BJ)": 23.4, "r²SCAN-D4": 14.0, "LC-ωPBE-D3(BJ)": 21.0, "ωB97M-V in C-PCM": 32.0}, "energy_without_thermal_terms_by_ωB97M-V_kJ_per_mol": -40.7, "centre": "Si2", "centre's_charge": 2.02, "centre's_neighbours": [{"atoms": "Si2–N5", "group": "NH(Si)(Si), which leaves", "length_ang": 1.81, "bond_order": 0.6, "charge": -1.2, "hydrogen_bonds_accepted": 0}, {"atoms": "Si2–F1", "group": "F", "length_ang": 1.698, "bond_order": 0.5, "charge": -0.6, "hydrogen_bonds_accepted": 1, "angle_from_the_leaving_atom": 89}, {"atoms": "Si2–F3", "group": "F", "length_ang": 1.678, "bond_order": 0.53, "charge": -0.61, "hydrogen_bonds_accepted": 0, "angle_from_the_leaving_atom": 92}, {"atoms": "Si2–F4", "group": "F", "length_ang": 1.635, "bond_order": 0.6, "charge": -0.57, "hydrogen_bonds_accepted": 1, "angle_from_the_leaving_atom": 119}, {"atoms": "Si2–F9", "group": "F", "length_ang": 1.623, "bond_order": 0.63, "charge": -0.58, "hydrogen_bonds_accepted": 0, "angle_from_the_leaving_atom": 121}], "other_changing_bonds": [{"atoms": "N5–H25", "length_ang": 1.231, "bond_order": 0.49}, {"atoms": "O11–H25", "length_ang": 1.306, "bond_order": 0.34}]}, {"point": "intermediate 2", "what": "an adduct", "molecules": "Si₃H₇NF₄ + 4 H₂O", "free_energy_at_25_C_kJ_per_mol": {"ωB97M-V": 6.3, "PBE0-D3(BJ)": 14.5, "r²SCAN-D4": 6.3, "LC-ωPBE-D3(BJ)": 10.1, "ωB97M-V in C-PCM": 13.5}, "energy_without_thermal_terms_by_ωB97M-V_kJ_per_mol": -63.0, "centre": "Si2", "centre's_charge": 2.05, "centre's_neighbours": [{"atoms": "Si2–N5", "group": "NH(Si)(Si), which leaves", "length_ang": 1.952, "bond_order": 0.46, "charge": -1.12, "hydrogen_bonds_accepted": 0}, {"atoms": "Si2–F1", "group": "F", "length_ang": 1.628, "bond_order": 0.59, "charge": -0.57, "hydrogen_bonds_accepted": 0, "angle_from_the_leaving_atom": 88}, {"atoms": "Si2–F3", "group": "F", "length_ang": 1.653, "bond_order": 0.58, "charge": -0.61, "hydrogen_bonds_accepted": 0, "angle_from_the_leaving_atom": 180}, {"atoms": "Si2–F4", "group": "F", "length_ang": 1.624, "bond_order": 0.6, "charge": -0.58, "hydrogen_bonds_accepted": 0, "angle_from_the_leaving_atom": 88}, {"atoms": "Si2–F9", "group": "F", "length_ang": 1.618, "bond_order": 0.61, "charge": -0.58, "hydrogen_bonds_accepted": 0, "angle_from_the_leaving_atom": 88}]}, {"point": "saddle 3", "what": "Between the two ends of its descents, Si2–O11 forms.", "unstable_mode_per_cm": "87i", "that_mode_mostly_changes": ["Si2–O11"], "free_energy_at_25_C_kJ_per_mol": {"ωB97M-V": 13.1, "PBE0-D3(BJ)": 24.7, "r²SCAN-D4": 14.9, "LC-ωPBE-D3(BJ)": 19.3, "ωB97M-V in C-PCM": 19.0}, "energy_without_thermal_terms_by_ωB97M-V_kJ_per_mol": -57.3, "centre": "Si2", "centre's_charge": 2.04, "centre's_neighbours": [{"atoms": "Si2–N5", "group": "NH(Si)(Si), which leaves", "length_ang": 1.954, "bond_order": 0.47, "charge": -1.11, "hydrogen_bonds_accepted": 0}, {"atoms": "Si2–F1", "group": "F", "length_ang": 1.652, "bond_order": 0.58, "charge": -0.61, "hydrogen_bonds_accepted": 0, "angle_from_the_leaving_atom": 173}, {"atoms": "Si2–F3", "group": "F", "length_ang": 1.628, "bond_order": 0.6, "charge": -0.59, "hydrogen_bonds_accepted": 0, "angle_from_the_leaving_atom": 87}, {"atoms": "Si2–F4", "group": "F", "length_ang": 1.633, "bond_order": 0.58, "charge": -0.58, "hydrogen_bonds_accepted": 0, "angle_from_the_leaving_atom": 87}, {"atoms": "Si2–F9", "group": "F", "length_ang": 1.622, "bond_order": 0.59, "charge": -0.59, "hydrogen_bonds_accepted": 0, "angle_from_the_leaving_atom": 91}, {"atoms": "Si2–O11", "group": "OH₂", "length_ang": 3.042, "bond_order": 0.05, "charge": -0.76, "hydrogen_bonds_accepted": 1, "angle_from_the_leaving_atom": 86}]}, {"point": "intermediate 3", "what": "an adduct", "molecules": "Si₃H₉NOF₄ + 3 H₂O", "free_energy_at_25_C_kJ_per_mol": {"ωB97M-V": -32.1, "PBE0-D3(BJ)": -17.0, "r²SCAN-D4": -30.5, "LC-ωPBE-D3(BJ)": -29.4, "ωB97M-V in C-PCM": -22.9}, "energy_without_thermal_terms_by_ωB97M-V_kJ_per_mol": -109.1, "centre": "Si2", "centre's_charge": 1.97, "centre's_neighbours": [{"atoms": "Si2–N5", "group": "NH(Si)(Si), which leaves", "length_ang": 2.004, "bond_order": 0.41, "charge": -1.09, "hydrogen_bonds_accepted": 0}, {"atoms": "Si2–F1", "group": "F", "length_ang": 1.673, "bond_order": 0.53, "charge": -0.63, "hydrogen_bonds_accepted": 0, "angle_from_the_leaving_atom": 88}, {"atoms": "Si2–F3", "group": "F", "length_ang": 1.691, "bond_order": 0.52, "charge": -0.6, "hydrogen_bonds_accepted": 1, "angle_from_the_leaving_atom": 179}, {"atoms": "Si2–F4", "group": "F", "length_ang": 1.682, "bond_order": 0.51, "charge": -0.62, "hydrogen_bonds_accepted": 0, "angle_from_the_leaving_atom": 88}, {"atoms": "Si2–O8", "group": "OH₂", "length_ang": 1.83, "bond_order": 0.44, "charge": -0.71, "hydrogen_bonds_accepted": 0, "angle_from_the_leaving_atom": 87}, {"atoms": "Si2–F9", "group": "F", "length_ang": 1.674, "bond_order": 0.54, "charge": -0.63, "hydrogen_bonds_accepted": 0, "angle_from_the_leaving_atom": 88}], "imaginary_modes_counted_as_real_per_cm": ["141i"]}, {"point": "saddle 4", "what": "Between the two ends of its descents, H21 moves from O12 to O8.", "unstable_mode_per_cm": "401i", "that_mode_mostly_changes": ["O12–H21", "O8–H21"], "free_energy_at_25_C_kJ_per_mol": {"ωB97M-V": -24.7, "PBE0-D3(BJ)": -13.4, "r²SCAN-D4": -28.1, "LC-ωPBE-D3(BJ)": -23.7, "ωB97M-V in C-PCM": -11.7}, "energy_without_thermal_terms_by_ωB97M-V_kJ_per_mol": -97.5, "note": "By ωB97M-V, with the thermal terms, it lies under a neighbouring minimum, and so is no barrier from that side.", "centre": "Si2", "centre's_charge": 1.96, "centre's_neighbours": [{"atoms": "Si2–N5", "group": "NH(Si)(Si), which leaves", "length_ang": 2.02, "bond_order": 0.4, "charge": -1.09, "hydrogen_bonds_accepted": 0}, {"atoms": "Si2–F1", "group": "F", "length_ang": 1.691, "bond_order": 0.51, "charge": -0.62, "hydrogen_bonds_accepted": 0, "angle_from_the_leaving_atom": 87}, {"atoms": "Si2–F3", "group": "F", "length_ang": 1.697, "bond_order": 0.49, "charge": -0.61, "hydrogen_bonds_accepted": 1, "angle_from_the_leaving_atom": 87}, {"atoms": "Si2–F4", "group": "F", "length_ang": 1.692, "bond_order": 0.5, "charge": -0.62, "hydrogen_bonds_accepted": 0, "angle_from_the_leaving_atom": 88}, {"atoms": "Si2–F9", "group": "F", "length_ang": 1.677, "bond_order": 0.54, "charge": -0.63, "hydrogen_bonds_accepted": 0, "angle_from_the_leaving_atom": 178}, {"atoms": "Si2–O12", "group": "OH", "length_ang": 1.785, "bond_order": 0.5, "charge": -0.79, "hydrogen_bonds_accepted": 1, "angle_from_the_leaving_atom": 89}], "other_changing_bonds": [{"atoms": "O8–H21", "length_ang": 1.179, "bond_order": 0.44}, {"atoms": "O12–H21", "length_ang": 1.232, "bond_order": 0.39}]}, {"point": "intermediate 4", "what": "an adduct", "molecules": "Si₃H₈NOF₄⁻ + H₃O⁺ + 2 H₂O", "free_energy_at_25_C_kJ_per_mol": {"ωB97M-V": -18.1, "PBE0-D3(BJ)": -7.2, "r²SCAN-D4": -22.4, "LC-ωPBE-D3(BJ)": -15.9, "ωB97M-V in C-PCM": -4.6}, "energy_without_thermal_terms_by_ωB97M-V_kJ_per_mol": -102.1, "centre": "Si2", "centre's_charge": 1.96, "centre's_neighbours": [{"atoms": "Si2–N5", "group": "NH(Si)(Si), which leaves", "length_ang": 2.022, "bond_order": 0.39, "charge": -1.09, "hydrogen_bonds_accepted": 0}, {"atoms": "Si2–F1", "group": "F", "length_ang": 1.684, "bond_order": 0.53, "charge": -0.64, "hydrogen_bonds_accepted": 0, "angle_from_the_leaving_atom": 87}, {"atoms": "Si2–F3", "group": "F", "length_ang": 1.701, "bond_order": 0.52, "charge": -0.6, "hydrogen_bonds_accepted": 1, "angle_from_the_leaving_atom": 178}, {"atoms": "Si2–F4", "group": "F", "length_ang": 1.701, "bond_order": 0.49, "charge": -0.61, "hydrogen_bonds_accepted": 1, "angle_from_the_leaving_atom": 87}, {"atoms": "Si2–F9", "group": "F", "length_ang": 1.695, "bond_order": 0.5, "charge": -0.62, "hydrogen_bonds_accepted": 0, "angle_from_the_leaving_atom": 89}, {"atoms": "Si2–O10", "group": "OH", "length_ang": 1.762, "bond_order": 0.53, "charge": -0.83, "hydrogen_bonds_accepted": 1, "angle_from_the_leaving_atom": 88}]}, {"point": "saddle 5", "what": "Between the two ends of its descents, Si2–F9 breaks, H21 moves from O11 to F9 and H25 moves from O10 to O11.", "unstable_mode_per_cm": "60i", "that_mode_mostly_changes": ["Si2–F9"], "free_energy_at_25_C_kJ_per_mol": {"ωB97M-V": 38.9, "PBE0-D3(BJ)": 49.6, "r²SCAN-D4": 39.1, "LC-ωPBE-D3(BJ)": 42.3, "ωB97M-V in C-PCM": 47.0}, "energy_without_thermal_terms_by_ωB97M-V_kJ_per_mol": -35.7, "centre": "Si2", "centre's_charge": 1.97, "centre's_neighbours": [{"atoms": "Si2–N5", "group": "NH(Si)(Si), which leaves", "length_ang": 1.962, "bond_order": 0.46, "charge": -1.1, "hydrogen_bonds_accepted": 0}, {"atoms": "Si2–F1", "group": "F", "length_ang": 1.636, "bond_order": 0.57, "charge": -0.59, "hydrogen_bonds_accepted": 0, "angle_from_the_leaving_atom": 93}, {"atoms": "Si2–F3", "group": "F", "length_ang": 1.665, "bond_order": 0.57, "charge": -0.62, "hydrogen_bonds_accepted": 0, "angle_from_the_leaving_atom": 170}, {"atoms": "Si2–F4", "group": "F", "length_ang": 1.651, "bond_order": 0.56, "charge": -0.58, "hydrogen_bonds_accepted": 0, "angle_from_the_leaving_atom": 86}, {"atoms": "Si2–O8", "group": "OH", "length_ang": 1.675, "bond_order": 0.69, "charge": -0.88, "hydrogen_bonds_accepted": 1, "angle_from_the_leaving_atom": 87}, {"atoms": "Si2–F9", "group": "FH", "length_ang": 2.595, "bond_order": 0.09, "charge": -0.55, "hydrogen_bonds_accepted": 0, "angle_from_the_leaving_atom": 87}], "other_changing_bonds": [{"atoms": "F9–H21", "length_ang": 1.02, "bond_order": 0.54}, {"atoms": "O11–H21", "length_ang": 1.395, "bond_order": 0.27}]}, {"point": "intermediate 5", "what": "an adduct", "molecules": "Si₃H₈NOF₃ + HF + 3 H₂O", "free_energy_at_25_C_kJ_per_mol": {"ωB97M-V": 16.8, "PBE0-D3(BJ)": 21.4, "r²SCAN-D4": 15.0, "LC-ωPBE-D3(BJ)": 16.3, "ωB97M-V in C-PCM": 23.6}, "energy_without_thermal_terms_by_ωB97M-V_kJ_per_mol": -51.7, "centre": "Si2", "centre's_charge": 2.0, "centre's_neighbours": [{"atoms": "Si2–N5", "group": "NH(Si)(Si), which leaves", "length_ang": 1.999, "bond_order": 0.42, "charge": -1.1, "hydrogen_bonds_accepted": 0}, {"atoms": "Si2–F1", "group": "F", "length_ang": 1.668, "bond_order": 0.56, "charge": -0.62, "hydrogen_bonds_accepted": 0, "angle_from_the_leaving_atom": 176}, {"atoms": "Si2–F3", "group": "F", "length_ang": 1.631, "bond_order": 0.59, "charge": -0.59, "hydrogen_bonds_accepted": 0, "angle_from_the_leaving_atom": 86}, {"atoms": "Si2–F4", "group": "F", "length_ang": 1.632, "bond_order": 0.59, "charge": -0.58, "hydrogen_bonds_accepted": 0, "angle_from_the_leaving_atom": 87}, {"atoms": "Si2–O12", "group": "OH", "length_ang": 1.635, "bond_order": 0.75, "charge": -0.9, "hydrogen_bonds_accepted": 1, "angle_from_the_leaving_atom": 88}]}, {"point": "saddle 6", "what": "Between the two ends of its descents, Si2–N5 breaks.", "unstable_mode_per_cm": "178i", "that_mode_mostly_changes": ["Si2–N5"], "free_energy_at_25_C_kJ_per_mol": {"ωB97M-V": 20.3, "PBE0-D3(BJ)": 23.3, "r²SCAN-D4": 11.5, "LC-ωPBE-D3(BJ)": 21.6, "ωB97M-V in C-PCM": 27.5}, "energy_without_thermal_terms_by_ωB97M-V_kJ_per_mol": -44.1, "centre": "Si2", "centre's_charge": 2.04, "centre's_neighbours": [{"atoms": "Si2–N5", "group": "NH(Si)(Si), which leaves", "length_ang": 2.338, "bond_order": 0.25, "charge": -1.13, "hydrogen_bonds_accepted": 0}, {"atoms": "Si2–F1", "group": "F", "length_ang": 1.632, "bond_order": 0.59, "charge": -0.61, "hydrogen_bonds_accepted": 0, "angle_from_the_leaving_atom": 175}, {"atoms": "Si2–F3", "group": "F", "length_ang": 1.608, "bond_order": 0.62, "charge": -0.57, "hydrogen_bonds_accepted": 0, "angle_from_the_leaving_atom": 82}, {"atoms": "Si2–F4", "group": "F", "length_ang": 1.61, "bond_order": 0.62, "charge": -0.57, "hydrogen_bonds_accepted": 0, "angle_from_the_leaving_atom": 81}, {"atoms": "Si2–O8", "group": "OH", "length_ang": 1.613, "bond_order": 0.8, "charge": -0.9, "hydrogen_bonds_accepted": 1, "angle_from_the_leaving_atom": 87}]}, {"point": "the products' complex", "molecules": "SiH₂O₂F₃⁻ + Si₂H₈N⁺ + HF + 2 H₂O", "free_energy_at_25_C_kJ_per_mol": {"ωB97M-V": -9.4, "PBE0-D3(BJ)": -10.2, "r²SCAN-D4": -17.5, "LC-ωPBE-D3(BJ)": -12.5, "ωB97M-V in C-PCM": -3.2}, "energy_without_thermal_terms_by_ωB97M-V_kJ_per_mol": -77.3, "centre": "Si2", "centre's_charge": 2.01, "centre's_neighbours": [{"atoms": "Si2–N5", "group": "NH₂(Si)(Si), which leaves", "length_ang": 3.999, "bond_order": 0, "charge": -0.96, "hydrogen_bonds_accepted": 0}, {"atoms": "Si2–F1", "group": "F", "length_ang": 1.706, "bond_order": 0.51, "charge": -0.65, "hydrogen_bonds_accepted": 0}, {"atoms": "Si2–F3", "group": "F", "length_ang": 1.71, "bond_order": 0.48, "charge": -0.62, "hydrogen_bonds_accepted": 1}, {"atoms": "Si2–F4", "group": "F", "length_ang": 1.637, "bond_order": 0.59, "charge": -0.6, "hydrogen_bonds_accepted": 0}, {"atoms": "Si2–O8", "group": "OH", "length_ang": 1.671, "bond_order": 0.69, "charge": -0.88, "hydrogen_bonds_accepted": 1}, {"atoms": "Si2–O11", "group": "OH", "length_ang": 1.676, "bond_order": 0.68, "charge": -0.88, "hydrogen_bonds_accepted": 1}], "imaginary_modes_counted_as_real_per_cm": ["23i"]}], "barrier": {"at_25_C_kJ_per_mol": {"PBE0-D3(BJ)": 66.6, "r²SCAN-D4": 69.5, "LC-ωPBE-D3(BJ)": 71.7, "ωB97M-V in C-PCM": 69.9}, "range_over_the_methods_kJ_per_mol": 5.1, "that_range_as_percent_of_ωB97M-V's_barrier": 7, "by_ωB97M-V_it_runs": "from intermediate 3 to saddle 5", "its_parts_by_ωB97M-V_kJ_per_mol": {"energy_in_a_vacuum": 65.1, "the_continuum": 8.3, "zero_point_energy": -4.3, "thermal_enthalpy": -1.9, "minus_T_times_entropy": 3.8}, "the_same_rise_by_the_structures'_B3LYP-D4_kJ_per_mol": 64.1}, "rates": [{"celsius": 25, "barrier_by_ωB97M-V_kJ_per_mol": 71.0, "log10_of_the_rate_per_second_with_1_mol_per_L_of_etchant": {"ωB97M-V": 0.4, "PBE0-D3(BJ)": 1.1, "r²SCAN-D4": 0.6, "LC-ωPBE-D3(BJ)": 0.2, "ωB97M-V in C-PCM": 0.5}, "log10_of_the_dilute_rate_constant_from_the_separate_reactants_by_ωB97M-V_L_per_mol_s": 6.0}, {"celsius": 80, "barrier_by_ωB97M-V_kJ_per_mol": 71.7, "log10_of_the_rate_per_second_with_1_mol_per_L_of_etchant": {"ωB97M-V": 2.3, "PBE0-D3(BJ)": 2.9, "r²SCAN-D4": 2.5, "LC-ωPBE-D3(BJ)": 2.2, "ωB97M-V in C-PCM": 2.4}}], "another_path": {"mechanism": "associative: the centre takes a new group, and the bond breaks afterwards", "points": ["the reactants' complex", "saddle 1", "intermediate 1", "saddle 2", "intermediate 2", "saddle 3", "intermediate 3", {"point": "saddle 7", "what": "Between the two ends of its descents, Si2–F9 breaks, H21 moves from O11 to F9, H22 moves from O12 to O10, H26 moves from O10 to O11 and H27 moves from O8 to O12.", "unstable_mode_per_cm": "64i", "that_mode_mostly_changes": ["Si2–F9"], "free_energy_at_25_C_kJ_per_mol": {"ωB97M-V": 39.0, "PBE0-D3(BJ)": 50.0, "r²SCAN-D4": 39.1, "LC-ωPBE-D3(BJ)": 42.5, "ωB97M-V in C-PCM": 47.0}, "energy_without_thermal_terms_by_ωB97M-V_kJ_per_mol": -35.5, "centre": "Si2", "centre's_charge": 1.97, "centre's_neighbours": [{"atoms": "Si2–N5", "group": "NH(Si)(Si), which leaves", "length_ang": 1.96, "bond_order": 0.46, "charge": -1.09, "hydrogen_bonds_accepted": 0}, {"atoms": "Si2–F1", "group": "F", "length_ang": 1.637, "bond_order": 0.57, "charge": -0.6, "hydrogen_bonds_accepted": 0, "angle_from_the_leaving_atom": 93}, {"atoms": "Si2–F3", "group": "F", "length_ang": 1.664, "bond_order": 0.57, "charge": -0.62, "hydrogen_bonds_accepted": 0, "angle_from_the_leaving_atom": 170}, {"atoms": "Si2–F4", "group": "F", "length_ang": 1.652, "bond_order": 0.56, "charge": -0.59, "hydrogen_bonds_accepted": 0, "angle_from_the_leaving_atom": 86}, {"atoms": "Si2–O8", "group": "OH", "length_ang": 1.677, "bond_order": 0.69, "charge": -0.88, "hydrogen_bonds_accepted": 1, "angle_from_the_leaving_atom": 87}, {"atoms": "Si2–F9", "group": "FH", "length_ang": 2.557, "bond_order": 0.1, "charge": -0.55, "hydrogen_bonds_accepted": 0, "angle_from_the_leaving_atom": 88}], "other_changing_bonds": [{"atoms": "F9–H21", "length_ang": 1.024, "bond_order": 0.54}, {"atoms": "O11–H21", "length_ang": 1.385, "bond_order": 0.28}]}, "intermediate 5", "saddle 6", "the products' complex"], "barrier_at_25_C_kJ_per_mol": {"ωB97M-V": 71.1, "PBE0-D3(BJ)": 67.0, "r²SCAN-D4": 69.6, "LC-ωPBE-D3(BJ)": 71.8, "ωB97M-V in C-PCM": 69.9}}, "net_reaction": {"about": "That bond's reaction with the neutral reagent, between separate molecules in the continuum with no explicit water, each at 1 mol/L but for water, which is pure. Against eight measured equilibria, ωB97M-V's net reactions are 28 kJ/mol (109%) too favourable for the four in which HF replaces a borate's OH, and 6 (47%) off on average for the rest.", "smiles": "F[Si](F)(F)N([SiH3])[SiH3] + O >> O[Si](F)(F)F + [SiH3]N[SiH3]", "free_energy_at_25_C_kJ_per_mol": {"ωB97M-V": -38.2, "PBE0-D3(BJ)": -36.5, "r²SCAN-D4": -42.2, "LC-ωPBE-D3(BJ)": -33.6, "CCSD(T)": -39.1, "ωB97M-V in C-PCM": -42.2}, "energy_without_thermal_terms_by_ωB97M-V_kJ_per_mol": -18.8}, "other_saddles_or_held_points": {"about": "These are the structures' own B3LYP-D4 energies, with no thermal terms, above the reactants' complex. None is on the paths above.", "list": [{"between": ["intermediate 3", "an adduct"], "is_a_saddle": true, "energy_kJ_per_mol": -4.9, "changing_bonds_ang": ["N–H 1.71", "O–H 1.03", "O–H 1.20", "O–H 1.22"]}, {"between": ["intermediate 5", "an adduct"], "is_a_saddle": true, "energy_kJ_per_mol": -2.7, "changing_bonds_ang": ["N–H 1.30", "F–H 1.15"]}, {"between": ["the reactants' complex", "an adduct"], "is_a_saddle": false, "energy_kJ_per_mol": 7.4, "changing_bonds_ang": ["Si–O 3.37"]}, {"between": ["an adduct", "an adduct"], "is_a_saddle": true, "energy_kJ_per_mol": 11.3, "changing_bonds_ang": ["Si–F 2.20", "F–H 1.09", "O–H 1.27"]}, {"between": ["an adduct", "an adduct"], "is_a_saddle": true, "energy_kJ_per_mol": 15.1, "changing_bonds_ang": ["Si–F 2.36", "F–H 1.04", "O–H 1.50", "O–H 1.34", "O–H 1.04"]}]}, "starts_in_the_search": 8803, "doubts": ["Some of these results are doubtful; see the notes after them."], "series": ["Si–N(SiH₃)₂, with NH₂ or F on the centre, in which what changes is the number of F groups on the centre", "SiF₃ bound to N, in which what changes is the group that leaves", "SiF₃ bound to SiH₃ through a bridge, in which what changes is the bridge", "SiF₃–N(SiH₃)₂ with each etchant"], "structures_ang": {"the separate cluster": ["F -1.927 -1.935 0.408", "Si -1.650 -0.385 0.175", "F -2.467 0.034 -1.125", "F -2.358 0.335 1.406", "N -0.030 0.000 -0.006", "Si 1.137 -0.373 1.275", "Si 0.601 0.782 -1.466", "H 1.771 0.876 1.752", "H 2.174 -1.291 0.753", "H 0.373 -1.018 2.368", "H 2.046 0.982 -1.212", "H 0.401 -0.089 -2.646", "H -0.073 2.082 -1.682"], "the reactants' complex": ["F -3.437 0.272 -1.287", "Si -1.894 0.088 -1.678", "F -1.326 1.568 -1.490", "F -1.897 -0.226 -3.233", "N -1.215 -1.108 -0.718", "Si -1.634 -1.210 1.001", "Si -0.154 -2.399 -1.303", "O 0.442 2.801 0.519", "F 0.842 0.078 -2.563", "O 2.108 1.009 -0.746", "O 2.379 -0.556 1.449", "O 0.875 1.283 2.814", "H -0.447 -1.731 1.714", "H -2.779 -2.125 1.210", "H -1.982 0.149 1.472", "H -0.621 -3.633 -0.620", "H 1.252 -2.170 -0.911", "H -0.296 -2.557 -2.763", "H -0.394 2.704 0.033", "H 0.612 3.755 0.554", "H 2.236 0.354 -0.007", "H 1.387 0.467 -1.778", "H 1.569 1.729 -0.339", "H 1.910 -1.402 1.386", "H 1.807 0.014 2.020", "H 0.040 0.990 3.209", "H 0.617 1.856 2.057"], "saddle 1": ["F -1.374 -2.154 2.039", "Si -0.482 -1.939 0.711", "F -1.531 -1.150 -0.198", "F -0.315 -3.428 0.178", "N 0.913 -1.146 1.221", "Si 2.517 -1.379 0.518", "Si 0.843 -0.069 2.622", "O 0.414 0.474 -2.373", "F 0.683 -1.698 -1.519", "O -2.188 1.747 0.010", "O -2.182 1.058 -2.692", "O 0.556 2.113 -0.280", "H 3.453 -1.199 1.659", "H 2.682 -2.751 -0.003", "H 2.857 -0.360 -0.498", "H -0.490 0.573 2.667", "H 1.900 0.954 2.460", "H 1.078 -0.815 3.882", "H 0.548 -0.661 -1.934", "H 0.575 1.108 -1.613", "H -0.551 0.616 -2.593", "H -2.767 2.427 0.390", "H -2.368 0.943 0.523", "H -2.326 1.316 -1.753", "H -2.772 0.302 -2.842", "H 0.735 3.039 -0.506", "H -0.407 2.080 -0.076"], "intermediate 1": ["F 0.065 -1.747 0.146", "Si -0.707 -0.483 -0.581", "F -2.153 -1.354 -0.504", "F -1.338 0.627 0.463", "N -0.803 -0.296 -2.298", "Si 0.460 0.571 -3.153", "Si -2.183 -0.963 -3.151", "O -1.244 0.728 3.264", "F 0.779 0.379 -0.520", "O 1.795 -1.805 2.343", "O 1.953 2.044 1.268", "O 1.324 0.554 3.254", "H 0.570 1.987 -2.728", "H 0.104 0.567 -4.593", "H 1.785 -0.080 -3.024", "H -2.014 -0.640 -4.589", "H -3.466 -0.365 -2.710", "H -2.266 -2.439 -3.035", "H -1.455 0.653 2.314", "H -1.690 -0.024 3.687", "H 1.527 2.915 1.283", "H 2.719 -1.936 2.076", "H 1.276 -1.855 1.516", "H 1.516 1.550 0.541", "H 1.594 1.200 2.500", "H 0.302 0.603 3.315", "H 1.550 -0.389 2.917"], "saddle 2": ["F -2.244 0.164 -0.973", "Si -0.807 -0.530 -1.554", "F 0.614 -1.194 -2.149", "F -0.279 0.962 -1.967", "N -0.455 -1.144 0.112", "Si 1.096 -2.054 0.350", "Si -1.898 -1.895 0.925", "O 2.496 1.671 -1.674", "F -1.672 -1.408 -2.609", "O -2.163 2.415 0.710", "O -0.110 0.903 1.569", "O 2.273 1.935 1.044", "H 1.169 -2.301 1.807", "H 1.041 -3.339 -0.374", "H 2.227 -1.203 -0.057", "H -2.597 -0.855 1.702", "H -1.360 -2.943 1.818", "H -2.765 -2.503 -0.102", "H 2.962 1.403 1.471", "H 1.595 1.405 -1.932", "H -1.929 3.237 0.251", "H -2.361 1.776 -0.001", "H 3.055 0.920 -1.929", "H -0.807 1.571 1.321", "H -0.285 -0.131 0.791", "H 0.784 1.318 1.378", "H 2.420 1.819 0.071"], "intermediate 2": ["F 1.377 1.529 -1.069", "Si 1.360 1.402 0.554", "F 1.345 3.046 0.732", "F 2.766 1.270 1.356", "N 1.385 -0.537 0.335", "Si 2.363 -1.132 -1.079", "Si 1.758 -1.447 1.864", "O -1.294 0.761 -2.264", "F -0.044 1.239 1.340", "O -3.055 -0.028 1.143", "O -1.223 -1.278 -0.402", "O -2.736 2.206 -0.415", "H 3.610 -0.347 -1.128", "H 1.546 -0.991 -2.296", "H 2.657 -2.557 -0.807", "H 1.254 -0.667 3.009", "H 3.223 -1.621 1.918", "H 1.073 -2.751 1.754", "H -1.234 -0.046 -1.700", "H -0.389 1.108 -2.287", "H -2.233 1.766 -1.146", "H -3.047 0.814 0.620", "H -3.964 -0.359 1.080", "H -1.422 -2.211 -0.572", "H -1.937 -0.938 0.200", "H 0.393 -0.799 0.095", "H -3.532 2.566 -0.834"], "saddle 3": ["F 2.859 1.877 1.366", "Si 1.274 1.419 1.285", "F 1.000 2.483 0.084", "F 1.698 -0.146 1.482", "N -0.547 0.782 0.979", "Si -1.839 1.991 1.404", "Si -0.923 -0.854 1.683", "O -0.774 0.258 -1.801", "F 0.847 2.052 2.716", "O -0.912 -2.433 -2.066", "O 1.931 0.159 -1.404", "O 1.716 -2.570 -1.269", "H -1.323 3.357 1.217", "H -2.979 1.719 0.505", "H -2.205 1.732 2.812", "H -0.482 -0.858 3.089", "H -0.285 -1.893 0.861", "H -2.398 -0.979 1.617", "H -1.368 0.758 -2.380", "H -0.938 -0.705 -1.982", "H 1.025 0.336 -1.745", "H 0.030 -2.577 -1.793", "H -0.970 -2.775 -2.971", "H 2.533 0.625 -2.004", "H -0.629 0.650 -0.061", "H 1.762 -2.810 -0.331", "H 1.898 -1.598 -1.293"], "intermediate 3": ["F -0.934 0.893 -1.541", "Si -0.577 -0.618 -0.917", "F -2.183 -0.875 -0.455", "F -0.084 -2.055 -0.194", "N 1.334 -0.297 -1.427", "Si 2.364 -1.790 -1.333", "Si 2.123 1.144 -0.652", "O -0.199 0.209 0.670", "F -0.790 -1.361 -2.402", "O -3.837 1.227 0.189", "O 0.409 -1.185 2.788", "O -1.624 2.211 1.421", "H 3.655 -1.421 -1.962", "H 1.734 -2.878 -2.100", "H 2.593 -2.114 0.085", "H 2.626 0.721 0.669", "H 3.268 1.484 -1.530", "H 1.197 2.283 -0.580", "H -0.745 1.026 0.954", "H 1.260 -0.069 -2.429", "H 0.393 -0.632 3.586", "H -3.362 0.412 -0.074", "H -4.555 0.927 0.769", "H 0.004 -0.353 1.484", "H -0.219 -1.903 2.971", "H -2.501 1.980 1.019", "H -1.350 3.036 0.992"], "saddle 4": ["F -1.723 0.086 -2.328", "Si -0.134 0.238 -1.772", "F -0.143 -1.366 -1.217", "F -0.115 1.884 -2.162", "N -0.929 0.746 0.014", "Si -0.665 2.473 0.474", "Si -2.641 0.202 0.214", "O 2.367 -0.873 0.786", "F 0.487 -0.202 -3.266", "O 1.735 -3.173 -0.373", "O 0.293 -0.553 2.427", "O 1.495 0.407 -1.060", "H -1.583 3.321 -0.308", "H 0.751 2.835 0.293", "H -1.015 2.574 1.911", "H -2.945 0.360 1.658", "H -2.779 -1.217 -0.153", "H -3.526 1.096 -0.555", "H -0.111 -1.365 2.771", "H 2.278 -1.810 0.442", "H 1.960 -0.220 -0.107", "H 1.039 -2.674 -0.848", "H 2.340 -3.489 -1.062", "H 0.366 0.041 3.191", "H 1.673 -0.784 1.498", "H -0.404 0.202 0.724", "H 1.930 1.262 -1.188"], "intermediate 4": ["F 2.469 1.240 0.147", "Si 0.849 0.879 -0.141", "F 0.348 2.308 0.631", "F 0.781 0.002 1.314", "N 1.506 -0.820 -1.020", "Si 2.261 -0.542 -2.641", "Si 0.280 -2.153 -1.016", "O -1.129 -1.080 2.941", "F 0.923 1.644 -1.651", "O -0.797 0.356 -0.491", "O -2.538 0.338 1.292", "O -1.948 2.741 2.040", "H 2.897 -1.827 -3.022", "H 1.192 -0.232 -3.607", "H 3.291 0.505 -2.548", "H -0.658 -1.931 -2.131", "H 1.053 -3.392 -1.287", "H -0.376 -2.279 0.293", "H -0.324 -0.844 2.434", "H 2.270 -1.124 -0.399", "H -2.448 1.288 1.650", "H -2.474 3.452 1.642", "H -1.833 0.319 0.499", "H -2.123 -0.268 1.996", "H -1.102 2.727 1.540", "H -1.220 -2.041 2.846", "H -1.149 0.732 -1.311"], "saddle 5": ["F 0.998 -0.781 2.766", "Si 1.411 0.072 1.432", "F 2.526 1.069 2.162", "F 2.641 -0.854 0.838", "N 0.227 -0.973 0.267", "Si 1.048 -2.082 -0.919", "Si -1.114 -1.807 1.177", "O 0.292 1.310 1.287", "F 2.258 1.280 -0.702", "O -1.500 0.541 -1.538", "O 0.655 1.819 -2.426", "O -2.335 1.878 0.652", "H 1.969 -1.314 -1.768", "H -0.054 -2.633 -1.742", "H 1.696 -3.177 -0.176", "H -2.105 -2.216 0.159", "H -1.712 -0.860 2.131", "H -0.533 -2.994 1.831", "H -2.000 1.032 -0.836", "H -0.287 -0.297 -0.338", "H 1.578 1.528 -1.421", "H -2.152 0.075 -2.081", "H -2.946 1.404 1.236", "H 0.605 2.153 1.648", "H -0.207 1.388 -2.170", "H 0.477 2.773 -2.462", "H -1.436 1.666 0.994"], "intermediate 5": ["F -2.292 0.507 -2.270", "Si -0.783 0.229 -1.617", "F -0.352 -0.708 -2.880", "F -0.395 1.811 -1.730", "N 1.078 -0.055 -0.943", "Si 1.589 -1.794 -0.932", "Si 2.316 1.020 -1.722", "O -3.807 -0.315 0.749", "F -2.605 0.094 3.247", "O -0.524 -0.684 2.334", "O 1.523 1.034 1.769", "O -1.332 -0.420 -0.220", "H 2.549 -1.951 0.181", "H 2.247 -2.053 -2.229", "H 0.408 -2.653 -0.741", "H 2.044 1.049 -3.171", "H 2.246 2.353 -1.100", "H 3.635 0.399 -1.462", "H -3.540 -0.112 1.670", "H -4.349 0.439 0.470", "H -1.679 -0.211 2.900", "H -0.763 -0.702 1.373", "H 0.219 -0.034 2.356", "H 1.384 1.990 1.853", "H 2.428 0.881 2.084", "H -2.309 -0.374 -0.016", "H 1.065 0.263 0.048"], "saddle 6": ["F 3.106 0.889 1.584", "Si 1.504 1.028 1.304", "F 1.142 1.773 2.681", "F 1.648 2.010 0.037", "N -0.763 1.408 0.877", "Si -1.097 1.261 -0.869", "Si -1.336 2.905 1.659", "O 1.185 -0.543 1.123", "F -1.179 -1.469 0.865", "O -1.501 -2.677 -1.122", "O 2.640 -2.008 -0.744", "O 0.656 -2.520 -2.511", "H -0.911 2.610 -1.448", "H -2.496 0.821 -1.070", "H -0.168 0.296 -1.487", "H -2.623 3.313 1.041", "H -1.538 2.642 3.098", "H -0.336 3.967 1.428", "H 2.189 -1.537 -0.010", "H 0.261 -0.917 1.029", "H -1.200 0.601 1.343", "H -1.354 -2.071 -0.139", "H -2.231 -2.282 -1.630", "H 3.013 -2.808 -0.343", "H 1.407 -2.337 -1.883", "H 0.637 -1.760 -3.113", "H -0.656 -2.595 -1.700"], "the products' complex": ["F -2.709 2.572 -0.180", "Si -1.516 1.930 0.858", "F -0.307 1.325 1.905", "F -1.661 3.241 1.827", "N 1.289 -0.113 -1.130", "Si 2.650 0.525 -2.166", "Si 0.017 -1.197 -1.872", "O -2.450 0.583 1.184", "F 2.180 -1.670 0.918", "O -1.834 -1.972 1.976", "O -0.374 1.963 -0.369", "O 0.599 -1.101 2.567", "H 3.396 -0.658 -2.633", "H 2.005 1.255 -3.274", "H 3.453 1.402 -1.295", "H -0.896 -1.564 -0.777", "H -0.638 -0.391 -2.918", "H 0.741 -2.356 -2.427", "H -3.307 0.584 0.730", "H 1.696 -0.632 -0.309", "H -0.265 -1.574 2.376", "H 0.369 -0.159 2.395", "H -1.842 -2.525 1.180", "H 0.765 0.711 -0.723", "H -0.707 2.319 -1.207", "H 1.444 -1.425 1.701", "H -2.098 -1.072 1.664"], "saddle 7": ["F 1.213 -0.975 2.649", "Si 1.474 0.045 1.395", "F 2.578 1.030 2.158", "F 2.710 -0.734 0.626", "N 0.272 -0.944 0.204", "Si 1.074 -1.909 -1.113", "Si -0.983 -1.912 1.104", "O 0.270 1.209 1.476", "F 2.091 1.504 -0.612", "O -1.594 0.617 -1.426", "O 0.390 2.214 -2.163", "O -2.389 1.707 0.904", "H 1.884 -1.018 -1.959", "H -0.047 -2.468 -1.905", "H 1.837 -3.012 -0.505", "H -2.032 -2.240 0.116", "H -1.536 -1.097 2.197", "H -0.326 -3.144 1.581", "H -2.247 0.177 -1.991", "H -0.296 -0.243 -0.318", "H 1.374 1.803 -1.279", "H -2.087 1.014 -0.663", "H -2.966 1.167 1.466", "H 0.549 2.021 1.925", "H 0.662 2.047 -3.079", "H -0.404 1.632 -1.998", "H -1.473 1.510 1.210"]}, "notes_on_the_results": {"doubts": ["For intermediate 3: a further imaginary mode of 141i cm⁻¹ remained, though it was pushed along that mode and relaxed again."]}, "run_times": ["search by a learned potential (OrbMol-v2) plus a model of solvation (27 atoms): 616 s on 32 vCPUs (AMD EPYC).", "convergence of saddles, with the descents to their ends, by B3LYP-D4 in C-PCM water, in PySCF, 13 runs (27 atoms): 429 to 1,262 s each on 8 vCPUs (AMD EPYC, Intel Xeon).", "relaxation of the lowest candidates by B3LYP-D4 in C-PCM water, in PySCF, 8 runs (27 atoms): 207 to 678 s each on 8 vCPUs (AMD EPYC, Intel Xeon).", "vibrations by B3LYP-D4 in C-PCM water, in PySCF, 14 runs (27 atoms): 478 to 738 s each on 32 vCPUs (AMD EPYC, Intel Xeon).", "search by a learned potential (OrbMol-v2) plus a model of solvation, 2 runs (13 to 14 atoms): 105 to 386 s each on 16 vCPUs (AMD EPYC).", "relaxation of the lowest candidates by B3LYP-D4 in C-PCM water, in PySCF, 5 runs (3 to 14 atoms): 16 to 225 s each on 4 vCPUs (AMD EPYC).", "vibrations by B3LYP-D4 in C-PCM water, in PySCF (13 atoms): 154 s on 16 vCPUs (Intel Xeon).", "vibrations by B3LYP-D4 in C-PCM water, in PySCF, 4 runs (3 to 14 atoms): 7 to 233 s each on 4 vCPUs (AMD EPYC).", "search by a learned potential (OrbMol-v2) plus a model of solvation, 3 runs (3 to 10 atoms): 10 to 133 s each on 4 vCPUs (AMD EPYC).", "def2-TZVPD single points in PySCF, in four functionals in SMD water, and in ωB97M-V also in C-PCM and a vacuum, 19 runs (3 to 27 atoms): 18 to 1,329 s each on 4 vCPUs (AMD EPYC, Intel Xeon)."]}